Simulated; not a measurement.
{"formula": "NbPd2", "space_group": "I4/mmm", "property": "orbital make-up of the electronic states", "method": {"name": "r²SCAN, with Löwdin's projections of the states", "program": "our DFT code", "known_error": "In our tests on 61 crystals, our DFT code and VASP agreed within 0.05 eV on a centre and 1 point on a share nine times in ten, but another choice of orbitals often changes a share by 10 to 60% of itself, and typically moves a centre by 0.1 eV, or by 0.3 for an early metal's d and 0.7 for a metal's p."}, "notes": ["Our DFT code projects the states on free atoms' orbitals, made orthogonal by Löwdin's method, and our own script averages over energy, so counts and shares are approximate.", "A shell's centre is the mean energy of the middle 80% of its filled states, over all its element's atoms, and its marks are the means around their 10% and 90% points. Its count includes its share of the bonds, so a formally empty shell has one too.", "Energies are from the Fermi level, and states are counted down to −12 eV, or −17 for Nb 4d. A shell may have gaps between its marks, so its centre is a mean and needn't be a level. Weight in a distant band can pull a mark far out, and the centre too.", "Densities of states are of both spins, and are converged to about 5%, except beside narrow peaks and in dips. Those at the Fermi level are averaged over about 0.1 eV, so beside a steep edge they take in its tail.", "The rest of the states lies in shells that aren't named, such as most elements' outer s, or in no orbital, as between the atoms. Most metals' empty p shells aren't projected on, so their neighbours' counts and shares take in part of that weight."], "caution": "The crystal's structure or ground state is in some doubt; see the notes after the results.", "structure": {"cell": {"a": 3.367, "c": 8.416}, "sites": [["Nb", "2a", 0, 0, 0], ["Pd", "4e", 0, 0, 0.3366]], "relaxed_in": "r²SCAN", "starting_structure": "a guess, made by putting other elements into a known structure and scaling its cell"}, "values": {"filled_shells": {"Nb 4d": {"electrons_per_atom": 4.0, "centre_eV": -2.91, "lower_mark_eV": -5.4, "upper_mark_eV": -0.5}, "Pd 4d": {"electrons_per_atom": 9.2, "centre_eV": -3.65, "lower_mark_eV": -5.3, "upper_mark_eV": -1.9}}, "states_at_the_fermi_level_per_eV_per_atom": 0.57, "mean_states_per_eV_per_atom_in_ranges_from_the_fermi_level": {"−1.5 to 0 eV": 0.6, "−0.3 to 0 eV": 0.47, "0 to 0.3 eV": 0.87, "0 to 1.5 eV": 0.85}, "shares_at_the_fermi_level_percent": {"Nb 4d": 65, "Pd 4d": 19, "the rest": 17}, "states_at_the_fermi_level_per_eV_per_atom_of_its_element": {"Nb 4d": 1.11, "Pd 4d": 0.16}}, "ground_state": {"method": "r²SCAN", "program": "our DFT code", "energy_above_hull_meV_per_atom": 47, "magnetic_order": "none"}, "notes_on_the_results": {"notes": ["Within 1.5 eV of the Fermi level the density of states, per eV and atom and averaged over about 0.1 eV, is highest (1.44) at +1.45 eV. Within 1.5 eV of the Fermi level it is lowest (0.37) at −0.40 eV.", "The remaining notes are on the crystal's structure and ground state.", "The crystal lies 47 meV per atom above another structure of this formula, one from the Materials Project in space group Immm."]}, "run_times": {"this_property": ["Our DFT code, r²SCAN single point with density of states (3 atoms, 11×11×11 k-mesh, 21×21×21 k-mesh for the density of states): 16 s on 4 vCPUs (AMD EPYC)."]}}